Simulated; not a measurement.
{"material": "anatase TiO₂ with 1 Dy for Ti and 1 F for O in 16 formula units, in the lowest arrangement found, stress-free", "wanted": "its permittivity, soft modes and gap, as a capacitor's dielectric", "series": ["anatase TiO₂ with 1 M for Ti and 1 F for O in 16 formula units, in the lowest arrangement found, stress-free: M changes", "anatase TiO₂ with n times 1 Dy for Ti and 1 F for O, in the lowest arrangement found, stress-free: the share changes", "anatase TiO₂ with 1 Dy for Ti in 16 formula units, made neutral, in the lowest arrangement found, stress-free: what makes it neutral changes"], "method": "Plane-wave PAW DFT in VASP 6.6.1 (a patched build, r10), at 0 K and without spin, in a neutral periodic cell, Ti₁₅DyO₃₁F. It has a cutoff of 600 eV, mostly the GW potentials, a correction for Pulay stress, and 4 k-points, moved a quarter of a step off Γ. The 4f shell of Dy is held in the core. The learned potential PET-MAD relaxed all 9 distinct arrangements of the added and missing atoms. It then searched for distortions from 196 shaken starts, and PBEsol relaxed its lowest minimum. The arrangements had two searches, of which the second and longer favoured symmetric ones, and replaced the first only if PBEsol put it 3 meV per formula unit lower. Each functional relaxed the atoms and the lattice itself, and went on downhill wherever a vibration at Γ was unstable, alone or with a strain, whose stiffness was taken from the learned potential. So only distortions with this cell's period were tried. Force constants are by central differences: along all 141 directions in PBEsol, and along the soft and polar ones (26 in r²SCAN+rVV10 and 26 in the LDA) in the others, with PBEsol's between the rest. Optical permittivities and Born charges are by perturbation theory, which VASP doesn't have for meta-GGAs. So each permittivity that is labelled r²SCAN+rVV10 has that functional's structure and forces, but PBEsol's optical part and Born charges on that structure. For fields of 1 MV/cm, the atoms are relaxed at fixed strain under the field's forces on their zero-field Born charges, with the symmetry that the field leaves. Gaps are on a finer mesh through Γ. A hybrid's is for the r²SCAN+rVV10 structure, as PBEsol's gap there plus the hybrid's change from it on a coarse mesh. The dielectric-dependent hybrid is PBE0 with its share of exact exchange set to 1 over PBEsol's mean optical permittivity there.", "definitions": "Permittivities are relative and at fixed strain, for one domain with classical ions at 0 K, and have no part from moving walls, hopping defects or carriers. a, b and c are the conventional axes of the ideal anatase structure, as this cell deforms them. Where it shears them, values along a, b and c are along the three perpendicular directions that lie nearest to them. A mean is a third of the trace. A numerical range is for every force constant being 0.1 eV/Å² stiffer or softer, and a permittivity is given as over a value where a direction that carries a dipole is too flat to resolve. The permittivity between two fields is the change in electric displacement over the change in field, each applied to the relaxed cell. An axis's soft mode is the lowest transverse vibration that gives at least a tenth of the ions' permittivity along it, or else the one that gives most. Where several give about a tenth, a slight change in the forces can change which that is. A negative frequency is an imaginary one. A polar distortion is one that allows a polarisation which the ions on their ideal sites wouldn't, and may be only a dopant's off-centring. Shifts are from the nearest ideal sites, less the anions' mean shift. Their polarisation has no part from the electrons, and includes that of the atoms that move around a dopant or vacancy, which isn't ferroelectricity. Space groups hold within 0.012 Å, and coordinations are Hoppe's effective ones. A cell's framework is the bonds of the cations on Ti's sites, up to 1.3 times each one's mean length. The cell counts as its phase while it keeps most of the ideal framework's bonds, gains few others, and keeps roughly its shape, so it may be tilted, distorted, or rebuilt around a dopant.", "known_errors": ["Against measurements, where the first method is judged by marks that were set beforehand. In these checks alone, a cell with any polar distortion counts as having a 1/ε of 0, since none of the measured crystals is ferroelectric.", "1/ε of rutile, anatase, SnO₂ and GeO₂ at room temperature, in r²SCAN+rVV10, PBEsol and the LDA: 7 values are off by a mean 27%, 31% and 21%, or with signs −23%, −31% and −19% (mark 20%). That misses.", "1/ε of rutile, titanates and BaZrO₃ under 50 K, in r²SCAN+rVV10, PBEsol and the LDA: 6 values are off by a mean 32%, 49% and 31%, or with signs −27%, −49% and −2.7% (mark 20%). That misses.", "1/ε between undoped oxides or their axes, in r²SCAN+rVV10, PBEsol and the LDA: 20 changes are off by 23%, 24% and 26% of their mean size (mark 50%); the sign is right in 20, 20 and 20 of 20 (mark 80%). That passes. Scored again afterwards, with each polar cell's own permittivity: 20 changes are off by 24%, 26% and 26% of their mean size; the sign is right in 20, 19 and 20 of 20.", "1/ε with doping or alloying, in rutile, perovskites and MgO, where Al in rutile has only a sign, in r²SCAN+rVV10, PBEsol and the LDA: 7 changes are off by 132%, 122% and 136% of their mean size (mark 50%); the sign is right in 8, 5 and 7 of 10 (mark 80%). That misses. Scored again afterwards, with each polar cell's own permittivity: 7 changes are off by 62%, 72% and 63% of their mean size; the sign is right in 8, 6 and 7 of 10.", "SrTiO₃'s permittivity between ±1 MV/cm at room temperature, from a fit that is probably extrapolated, and which of two directions in rutile a field lowers more, in r²SCAN+rVV10, PBEsol and the LDA: 1 value is off by 39%, 54% and 17%, or with signs 39%, 54% and 17% (mark 30%); the sign is right in 1, 1 and 1 of 1 (mark 100%). That misses.", "Undoped oxides' soft modes at room temperature, in r²SCAN+rVV10, PBEsol and the LDA: 11 values are off by a mean 17%, 27% and 15%, or with signs −14%, −27% and −9% (mark 15%). That misses.", "Undoped oxides' lattice constants at room temperature, in r²SCAN+rVV10, PBEsol and the LDA: 12 values are off by a mean 0.2%, 0.3% and 1.2%, or with signs −0.2%, −0.3% and −1.2% (mark 0.5%). That passes.", "Undoped oxides' optical permittivity, which for the first method is PBEsol's on its structure, in r²SCAN+rVV10, PBEsol and the LDA: 7 values are off by a mean 15%, 16% and 15%, or with signs 15%, 16% and 15% (mark 10%). That misses.", "Undoped oxides' gaps, mostly optical ones, in HSE06, the dielectric-dependent hybrid, r²SCAN+rVV10, PBEsol and the LDA: 18 values are off by a mean 8%, 6%, 29%, 42% and 40%, or with signs −2.6%, 3.0%, −29%, −42% and −40% (mark 10%); 11 changes are off by 38%, 20%, 38%, 48% and 43% of their mean size (mark 50%); the sign is right in 10, 11, 10, 9 and 10 of 11 (mark 80%). That passes.", "A ferroelectric cell's permittivity is that of one frozen domain. So a dopant or strain that makes it more polar can lower it here, and yet raise it at room temperature, by bringing the Curie point nearer. No such permittivity has a check against measurements.", "A finer k-mesh moved a soft mode's force constant by up to 0.1 eV/Å² in rutile, anatase and SrTiO₃, which is about 3% of a permittivity of 100, and 30% of one of 1,000. Equivalent axes can differ by as much. Four cases were repeated whole on finer meshes, which moved their gaps by under 1%.", "In the first 63 repeats in Quantum ESPRESSO, with other potentials, PBEsol's 1/ε differed by a median 3%. Soft crystals differed more: KTaO₃'s permittivity was about 330 here and 2,500 there, and BaO's 109 and 75.", "A doped cell is one arrangement, and not an average over them. So the arrangement, and the cell's shape, can decide the sign of a change, and of a trend with the share.", "The learned potential slightly favours polar forms. Of the first 135 cells that were searched again from another seed, two ended lower, by 1 and 4 meV per formula unit. "], "doubts": ["Some of these results are doubtful; see the notes after them."], "optical_permittivity_along_a_b_c": {"PBEsol on the r²SCAN+rVV10 structure": [6.31, 6.49, 5.94], "PBEsol": [6.29, 6.47, 5.93]}, "along b (the most polarisable axis in PBEsol)": {"static_permittivity's_numerical_range": {"r²SCAN+rVV10": [63.6, 67.1], "PBEsol": [67.6, 71.6]}, "permittivity_between_fields_of_±1_MV_per_cm": {"r²SCAN+rVV10": 88.9, "PBEsol": 96.7}, "polarisation_gained_in_each_field_uC_per_cm2": {"r²SCAN+rVV10": [5.34, 10.23], "PBEsol": [5.72, 11.23]}, "energy_stored_in_each_field_J_per_cm3": {"r²SCAN+rVV10": [2.6, 2.96], "PBEsol": [2.79, 3.14]}}, "its_share_of_the_ions'_permittivity": {"r²SCAN+rVV10": [0.55, 0.38, 0.22], "PBEsol": [0.57, 0.35, 0.12]}, "the_cell's_lowest_and_highest_optical_vibration_per_cm": {"PBEsol": [54, 824]}, "gap_eV": {"r²SCAN+rVV10": 2.55, "PBEsol": 2.16, "HSE06": 3.71, "dielectric-dependent hybrid": 3.61}, "dielectric-dependent_hybrid's_share_of_exact_exchange": 0.16, "space_group": {"r²SCAN+rVV10": "Pm, with a polar distortion", "PBEsol": "Pm, with a polar distortion", "LDA": "P1, with a polar distortion"}, "a_b_c_A": {"r²SCAN+rVV10": [3.779, 3.802, 9.767], "PBEsol": [3.774, 3.798, 9.784]}, "angles_deg": {"r²SCAN+rVV10": [90.1, 90.0, 90.0], "PBEsol": [90.1, 90.0, 90.0]}, "volume_per_formula_unit_A3": {"r²SCAN+rVV10": 35.08, "PBEsol": 35.06}, "polarisation_of_the_ions'_shifts_by_formal_charges_uC_per_cm2": {"r²SCAN+rVV10": 2.2, "PBEsol": 2.3}, "what_explains_them_in_r²SCAN+rVV10": {"by_element": {"Ti": {"shortest_bond_A": 1.846, "coordination": 5.8, "largest_shift_A": 0.19}, "Dy": {"shortest_bond_A": 2.114, "coordination": 5.8, "largest_shift_A": 0.02}, "O": {"largest_shift_A": 0.38}, "F": {"largest_shift_A": 0.62}}, "framework's_bonds": {"ideal": 96, "lost": 1, "new": 0}, "valence_edge": {"elements'_shares": {"O": 0.95}}, "conduction_edge": {"elements'_shares": {"Ti": 0.97}}}, "changes": {"from": "anatase TiO₂, stress-free", "the permittivity between fields of ±1 MV/cm along the most polarisable axis": {"r²SCAN+rVV10": 31.6, "PBEsol": 34.1, "methods_agree_on_the_sign": "yes"}, "the gap, in eV": {"r²SCAN+rVV10": 0.0, "PBEsol": 0.02, "HSE06": 0.02, "dielectric-dependent hybrid": 0.11, "methods_agree_on_the_sign": "too close to tell"}}, "r²SCAN+rVV10_structure": {"cell_A": [[7.558, 0.0, 0.0], [0.0, 7.603, -0.008], [-0.001, -0.009, 9.767]], "fractional_positions": {"Ti": "0.0002 0.0025 0.0001; 0.2500 0.2498 0.5027; 0.9995 0.2493 0.2522; 0.2500 0.0050 0.7550; 0.0003 0.4932 0.0004; 0.2500 0.7496 0.5158; 0.9907 0.7493 0.2312; 0.2500 0.4956 0.7553; 0.4998 0.0025 0.0001; 0.7500 0.2506 0.5077; 0.5005 0.2493 0.2522; 0.7500 0.0120 0.7590; 0.4997 0.4932 0.0004; 0.5093 0.7493 0.2312; 0.7500 0.5086 0.7598", "Dy": "0.7500 0.7504 0.4976", "O": "0.9999 0.0011 0.2044; 0.2500 0.2500 0.7107; 0.0010 0.2500 0.4570; 0.2500 0.9985 0.9594; 0.2500 0.0019 0.5510; 0.0053 0.2489 0.0459; 0.2500 0.2491 0.2976; 0.0023 0.0022 0.7984; 0.0008 0.4976 0.2044; 0.2500 0.7499 0.7098; 0.0334 0.7496 0.4284; 0.2500 0.4994 0.9597; 0.2500 0.4975 0.5511; 0.9934 0.7492 0.0351; 0.0025 0.4978 0.7987; 0.5001 0.0011 0.2044; 0.7500 0.2508 0.7238; 0.4990 0.2500 0.4570; 0.7500 0.0095 0.9631; 0.7500 0.0167 0.5603; 0.4947 0.2489 0.0459; 0.7500 0.2503 0.2983; 0.4977 0.0022 0.7984; 0.4992 0.4976 0.2044; 0.7500 0.7498 0.7290; 0.4666 0.7496 0.4284; 0.7500 0.4907 0.9634; 0.7500 0.4844 0.5617; 0.5066 0.7492 0.0351; 0.7500 0.7490 0.2675; 0.4975 0.4978 0.7987", "F": "0.2500 0.7500 0.2281"}}, "notes_on_the_results": {"doubts": ["In the LDA a vibration that carries a dipole is so soft that the static permittivity along b (the most polarisable axis in PBEsol) is uncertain by more than 20%.", "The functionals end in different space groups, which adds to their differences.", "In r²SCAN+rVV10 and PBEsol a field of 1 MV/cm seems to switch the cell to another polarisation or form, which may even lie slightly lower, so the permittivity between the fields includes that jump, and may not be reversible.", "In r²SCAN+rVV10, PBEsol and the LDA the cell is polar, so its permittivity may be a frozen ferroelectric's, and far from that at room temperature."]}, "run_times": ["a search with the learned potential PET-MAD (48 atoms): 199 s on 16 vCPUs (Intel Xeon).", "a search with the learned potential PET-MAD (48 atoms): 548 s on 32 vCPUs (AMD EPYC).", "PBEsol relaxation in VASP, 2 runs (48 atoms): 373 to 926 s each on 32 vCPUs (AMD EPYC, Intel Xeon).", "PBEsol forces on displaced atoms in VASP, 7 runs (48 atoms): 1,928 to 3,198 s each on 32 vCPUs (AMD EPYC, Intel Xeon).", "r²SCAN+rVV10 relaxation in VASP (48 atoms): 1,411 s on 32 vCPUs (AMD EPYC).", "PBEsol permittivity and Born charges by perturbation theory in VASP, 2 runs (48 atoms): 1,946 to 2,384 s each on 32 vCPUs (Intel Xeon).", "r²SCAN+rVV10 forces on displaced atoms in VASP, 6 runs (48 atoms): 869 to 2,042 s each on 32 vCPUs (AMD EPYC, Intel Xeon).", "r²SCAN+rVV10 relaxation under constant forces in VASP, 5 runs (48 atoms): 785 to 1,817 s each on 32 vCPUs (AMD EPYC, Intel Xeon).", "r²SCAN+rVV10 levels on a fine mesh in VASP (48 atoms): 1,519 s on 32 vCPUs (AMD EPYC).", "PBEsol relaxation under constant forces in VASP, 3 runs (48 atoms): 219 to 1,251 s each on 32 vCPUs (AMD EPYC, Intel Xeon).", "PBEsol levels on a fine mesh in VASP, 2 runs (48 atoms): 887 to 1,073 s each on 32 vCPUs (AMD EPYC, Intel Xeon).", "LDA relaxation in VASP, 2 runs (48 atoms): 670 to 698 s each on 32 vCPUs (AMD EPYC).", "LDA forces on displaced atoms in VASP, 8 runs (48 atoms): 222 to 2,121 s each on 32 vCPUs (AMD EPYC, Intel Xeon).", "LDA permittivity and Born charges by perturbation theory in VASP (48 atoms): 1,854 s on 32 vCPUs (AMD EPYC).", "LDA relaxation under constant forces in VASP, 2 runs (48 atoms): 537 to 720 s each on 32 vCPUs (AMD EPYC, Intel Xeon).", "LDA levels on a fine mesh in VASP (48 atoms): 923 s on 32 vCPUs (AMD EPYC).", "HSE06 single point in VASP (48 atoms): 1,349 s on 32 vCPUs (AMD EPYC).", "dielectric-dependent hybrid single point in VASP (48 atoms): 1,089 s on 32 vCPUs (Intel Xeon)."]}